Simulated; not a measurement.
{"formula": "Ba3Ca2Si2N6", "space_group": "C2/c", "property": "point defect", "of": {"defect": "Al on Si's site"}, "method": {"name": "HSE06 supercell at one k-point, with the atoms held where r²SCAN left them after a search in PBEsol, and corrected for its size", "program": "VASP 6.6.1, with our DFT code for the band gap and the permittivities, and pydefect 0.10.1 for the correction"}, "notes": ["Charges from +3 to −1 were calculated, in a supercell of 78 atoms whose images lie 10.1 Å apart. There, at one mean-value k-point, away from Γ, VASP relaxed 15 defect structures with PBEsol, and then, with r²SCAN, the best at each charge that the defect held. A relaxation stops, often at its first step in the second functional, once it is predicted to gain under 4 meV more in the first or 8 meV in the second, and that gain is counted. One that runs out of steps may have up to 50 meV left. The size correction (after Kumagai and Oba) uses a static permittivity of 16.4 to 19.9 by axis.", "Only the nearest neighbours are listed, so longer bonds may be left out.", "The remaining notes are on the crystal's structure and ground state.", "The gap in r²SCAN is typically 20 to 30% too narrow, by our tests."], "caution": "Some of these results are doubtful; see the notes after them.", "structure": {"cell": {"a": 10.06, "b": 6.833, "c": 13.288, "beta": 101.51}, "sites": [["Ba", "4e", 0, 0.0964, 0.25], ["Ba", "8f", 0.0599, 0.2373, 0.9923], ["Ca", "8f", 0.152, 0.4406, 0.7174], ["Si", "8f", 0.221, 0.3511, 0.4205], ["N", "8f", 0.0637, 0.4535, 0.3707], ["N", "8f", 0.1671, 0.1036, 0.6613], ["N", "8f", 0.2126, 0.0908, 0.4461]], "relaxed_in": "r²SCAN", "starting_structure": "a calculated one from the Materials Project"}, "values": {"host_band_gap_eV": 2.63, "stable_charges": null, "transition_levels": [{"charges": "+2/0", "above_valence_band_eV": null, "below_conduction_band_eV": null}, {"charges": "0/-1", "above_valence_band_eV": 0.44, "below_conduction_band_eV": 2.19}]}, "ground_state": {"method": "r²SCAN", "program": "our DFT code", "energy_above_hull_meV_per_atom": 0, "magnetic_order": "none"}, "notes_on_the_results": {"notes": ["VASP then ran HSE06 on five of the defect's structures and on the perfect cell, with the atoms held. Those are the states that were stable in r²SCAN or might become so, and the hybrid hasn't tested any other charge. The valence-band top is the perfect cell's highest level, moved by r²SCAN's step from its k-point to the true top, and the gap of 2.6 eV is HSE06's by our DFT code.", "The study in r²SCAN has these doubts. The closed shell at a charge of +1 came out unstable beside a stable open one, from whose structure it wasn't started. So a lower form or spin of it may have been missed, and its energy and levels aren't settled. The hybrid ran only on its structures, so a level beside a charge of +1 isn't settled here either.", "As the Fermi level rises through the gap, the defect's charge seems to go from +2 to 0, then −1. (+2/0) isn't settled, and came out 0.15 eV above the valence-band top and 2.48 eV below the conduction-band bottom. It takes more than one electron at once (negative U), and there the charge +1 lies 0.30 eV higher. (0/−1) lies 0.44 eV above the valence-band top and 2.19 eV below the conduction-band bottom.", "Counting from the valence-band top, the study from r²SCAN's energies, in the same gap, has (+2/0) at 0.02 eV; (0/−1) at 0.63 eV. Not all of that study's levels are settled.", "At a charge of −1, it has 4 N at 1.86 to 1.94 Å, where Si had 4 N at 1.74 to 1.82 Å. At a charge of 0, with one unpaired electron and 58% of the atoms' spin on one N, it has 4 N at 1.84 to 1.92 Å, where Si had 4 N at 1.74 to 1.82 Å. At a charge of +2, with one unpaired electron and 89% of the atoms' spin on two N, it has 4 N at 1.80 to 1.85 Å, where Si had 4 N at 1.74 to 1.82 Å, and lies 0.4 Å off the site, and 2 N atoms have moved 0.8 to 0.9 Å off their sites, and two N have formed a bond of 1.45 Å.", "That near the valence-band top, and at so high a charge, (+2/0) may not lie in the gap at all, given the error of the correction for the cell's size.", "HSE06 often makes so wide a gap too narrow, by a few tenths of an eV or, in the widest, by over 2 eV, so levels may lie further from one edge or both than is given, and one just inside the true gap may be missed."], "on_the_method": {"known_error": "Only two deep acceptors' levels were checked, which were 0.06 and 0.13 eV deeper than measured."}}, "run_times": {"this_property": ["Our DFT code, r²SCAN single point (26 atoms, 24 k-points): 15 s on 4 vCPUs (AMD EPYC).", "Our DFT code, HSE06 single point with band energies (26 atoms, 30 k-points, bands at 2 k-points): 3.7 min on 16 vCPUs (AMD EPYC).", "Our DFT code, r²SCAN single point with band energies (26 atoms, 42 k-points, bands at 4 k-points): 9 s on 16 vCPUs (AMD EPYC).", "Our DFT code, r²SCAN DFPT Γ-point phonons, permittivity and Born charges with their ground state (26 atoms, 36 k-points, further k-points of its own for the field's response): 2.3 min on 16 vCPUs (AMD EPYC).", "pydefect, finite-size charge corrections, 25 runs: 2 to 5 s each on 4 vCPUs, summing to 56 s.", "Its runs, timed or not, include those on the perfect crystal, and the semilocal search for the defect's structures."]}}